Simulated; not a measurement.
{"formula": "Li8N2Te", "space_group": "I4_1md", "property": "doping limits", "method": {"name": "r²SCAN supercells of the charged native defects, at one k-point, corrected for their size, and set against HSE06's band edges", "program": "VASP 6.6.1, with our DFT code for the band edges and the permittivity, and pydefect 0.10.1 for the correction", "known_error": "Where two crystals' limits differed by 0.75 eV or more, the one with the lower value had reached the higher measured carrier density in 26 of 26 p-type pairs, mostly against three oxides, and 36 of 47 n-type ones, and in wide gaps the limits can be too hopeful by 0.7 eV or more."}, "notes": ["The limits are from vacancies of Li, N and Te; interstitial Li, N and Te; the antisites N on Li, Te on N, Te on Li, Li on N, Li on Te and N on Te. Of the sites of Li, only three were calculated. Net charges are in brackets, with any spin. With its electrons paired, each is taken at its usual charges, or, if it has none, at growing charges of both signs, up to one that is too great for it, and beyond 4 only as far as its ions' full charges lead. Unpaired electrons are tried where one of those states has a level for them. A listed state needn't be the defect's stable one anywhere in the gap, and at a high charge may include carriers that the host traps beside it. The supercell has 88 atoms, and its images lie 10.1 Å apart. There, at one mean-value k-point, away from Γ, VASP relaxed 138 defect structures with PBEsol, and then, with r²SCAN, each defect's best at each charge that it held. A relaxation stops, often at its first step in the second functional, once it is predicted to gain under 4 meV more in the first or 8 meV in the second, and that gain is counted. One that runs out of steps may have up to 50 meV left. The size correction (after Kumagai and Oba) uses a static permittivity of 14.9 to 15.2 by axis.", "A limit is the Fermi level at which the first of these native defects costs nothing, and says nothing of whether a dopant dissolves or is shallow.", "The remaining notes are on the crystal's structure and ground state.", "The gap in r²SCAN is typically 20 to 30% too narrow, by our tests."], "caution": "Some of these results are doubtful; see the notes after them.", "values": {"host_band_gap_eV": 3.39, "p_type_limit_above_valence_band_eV": null, "n_type_limit_below_conduction_band_eV": 1.29, "growth_for_these_limits": "the best for each doping"}, "structure": {"cell": {"a": 7.167, "c": 10.191}, "sites": [["Li", "4a", 0, 0, 0], ["Li", "4a", 0, 0, 0.4178], ["Li", "8b", 0, 0.1542, 0.1845], ["Li", "16c", 0.1861, 0.2456, 0.5476], ["N", "8b", 0, 0.269, 0.3759], ["Te", "4a", 0, 0, 0.7296]], "relaxed_in": "r²SCAN", "starting_structure": "a calculated one from the Materials Project"}, "ground_state": {"method": "r²SCAN", "program": "our DFT code", "energy_above_hull_meV_per_atom": 0, "magnetic_order": "none"}, "notes_on_the_results": {"notes": ["Aligned by the mean electrostatic potential, HSE06's valence-band top lies 0.53 eV below r²SCAN's, and its conduction-band bottom 0.10 eV below r²SCAN's, whose gap is 2.96 eV with the supercell's settings. These values leave out spin–orbit coupling, which narrows the ground state's gap by 0.04 eV. The chemical potentials are bounded by the crystal's competing phases, calculated in our DFT code with r²SCAN at 0 K, and by N₂ at 1000 K and 1 bar, with free energies from CODATA and the NIST-JANAF tables. Any lower form of its own formula is ignored.", "p-type limit: not settled, since the atoms didn't settle around one form of Li on N (4+), which might pin first. The structures that did settle put it at 0.57 eV or more, counted from the valence-band top into the gap. With the Fermi level at that value, the Te vacancy (2+) costs nothing. This is with chemical potentials, counted from the elements at 0 K, of −0.30 eV for Li, −1.03 eV for N and −2.99 eV for Te, in equilibrium with N₂ gas at 1000 K and 1 bar and solid Li₂Te from the Materials Project.", "In that growth, with the Fermi level at the valence-band top, the formation energies, in the order in which the donors would pin it, are −1.14 eV for the Te vacancy (2+), −0.51 eV for interstitial Li (+), −0.96 eV for the N vacancy (2+, spin 1/2), −1.11 eV for the N vacancy (3+), −0.86 eV for Li on N (3+, spin 1/2), −0.19 eV for the Te vacancy (+, spin 1/2), −0.61 eV for Li on N (4+), −0.13 eV for Li on Te (2+, spin 1/2), −0.12 eV for Li on N (2+), 0.02 eV for the N vacancy (+), 0.29 eV for interstitial N (2+, spin 1/2), 0.61 eV for interstitial N (3+), 0.78 eV for Li on Te (3+), 1.54 eV for N on Li (4+), 0.52 eV for interstitial N (+, spin 1), 0.60 eV for Li on Te (+), 1.35 eV for N on Li (2+), 2.29 eV for N on Li (3+, spin 1/2), 0.87 eV for Te on N (+), 3.05 eV for Te on Li (3+), 3.87 eV for Te on Li (2+, spin 1/2), 2.41 eV for Li on N (+, spin 1/2), 2.71 eV for N on Li (+, spin 1/2) and 4.12 eV for Te on Li (+). Where a defect costs more at a greater charge, by these energies it never takes that charge with the Fermi level in the gap. Around the Te vacancy (2+), its 12 nearest Li (at first 2.76 to 3.24 Å away) move about 0.15 Å outwards.", "n-type limit: 1.29 eV, counted from the conduction-band bottom into the gap. With the Fermi level there, the Li vacancy (−) costs nothing. This is in the growth that favours n-type doping most, with chemical potentials, counted from the elements at 0 K, of 0.00 eV for Li, −1.92 eV for N and −3.59 eV for Te, in equilibrium with elemental Li and solid Li₂Te from the Materials Project.", "In that growth, with the Fermi level at the conduction-band bottom, the formation energies, in the order in which the acceptors would pin it, are −1.29 eV for the Li vacancy (−), −0.33 eV for Li on Te (2−, spin 1/2), −0.29 eV for Li on Te (3−, spin 1), −0.15 eV for N on Te (2−, spin 1/2), 0.14 eV for Li on Te (4−, spin 1/2), 0.89 eV for N on Li (4−), 0.47 eV for the Te vacancy (2−, spin 1), 0.71 eV for the Te vacancy (3−, spin 3/2), 0.59 eV for N on Li (2−), 1.10 eV for interstitial N (3−), 0.45 eV for the Te vacancy (−, spin 1/2), 0.50 eV for Li on Te (−, spin 1), 1.33 eV for interstitial N (2−, spin 1/2), 0.77 eV for N on Te (−), 2.87 eV for the N vacancy (3−), 3.01 eV for Te on Li (3−), 2.30 eV for the N vacancy (2−, spin 1/2), 1.74 eV for N on Li (−, spin 1/2), 1.82 eV for interstitial N (−), 3.79 eV for Te on Li (2−, spin 1/2), 2.05 eV for the N vacancy (−, spin 1), 4.16 eV for interstitial Te (2−), 4.24 eV for Li on N (2−), 3.85 eV for Li on N (−, spin 1/2), 4.49 eV for Te on Li (−) and 5.20 eV for interstitial Te (−, spin 1/2). Where a defect costs more at a greater charge, by these energies it never takes that charge with the Fermi level in the gap. For N on Li (3−) there is only a rough estimate from PBEsol, by which it would pin the Fermi level later. Around the Li vacancy (−), one Li atom nearby moves 1.6 Å, into the empty site (so that the vacancy is then on that atom's site), and then has 2 N at 1.98 to 2.02 Å.", "HSE06 often falls short in a gap this wide. DD-RSH-CAM, a hybrid whose exact exchange follows the crystal's screening in r²SCAN, puts the band edges 4.0 eV apart, by our DFT code and without spin–orbit coupling. With its edges in place of HSE06's, the same defects would give an n-type limit of 1.52 eV. In our tests on four oxides and nitrides, published n-type limits lay within about 0.2 eV of DD-RSH-CAM's, and three p-type ones between the two hybrids'.", "Li on N (4−) and Li on N (3−) are left out, since each doesn't hold that charge here, and gives electrons to the conduction band or to distant atoms. A hole or an electron in a wide orbital that is made of a band's own states is taken to move with that band's edge from r²SCAN to HSE06. The formation energies above include that change, which is 1.05 eV for Li on Te (3+), −0.19 eV for the N vacancy (3−) and −0.19 eV for the N vacancy (2−, spin 1/2)."]}, "run_times": {"this_property": ["Our DFT code, r²SCAN single point (22 atoms, 75 k-points): 12 s on 4 vCPUs (AMD EPYC).", "Our DFT code, HSE06 single point with band energies (22 atoms, 75 k-points, bands at 4 k-points): 1.8 min on 16 vCPUs (AMD EPYC).", "Our DFT code, r²SCAN single point with band energies (22 atoms, 75 k-points, bands at 4 k-points): 11 s on 4 vCPUs (AMD EPYC).", "Our DFT code, r²SCAN DFPT Γ-point phonons, permittivity and Born charges with their ground state (22 atoms, 75 k-points, further k-points of its own for the field's response): 39 s on 16 vCPUs (AMD EPYC).", "pydefect, finite-size charge corrections, 195 runs: 2 to 4 s each on 4 vCPUs, summing to 8.0 min.", "Our DFT code, r²SCAN DFPT permittivity and Born charges with their ground state (22 atoms, 75 k-points, further k-points of its own for the field's response): 12 s on 16 vCPUs (AMD EPYC).", "Our DFT code, RPA@r²SCAN dielectric matrix at one q-point with its ground state (22 atoms, 4 k-points, 1,092 empty bands, 150 eV screening cutoff): 31 s on 16 vCPUs (Intel Xeon).", "Our DFT code, DD-RSH-CAM single point (22 atoms, 75 k-points): 44 s on 16 vCPUs (AMD EPYC).", "Our DFT code, DD-RSH-CAM's screened stand-in single point with band energies (22 atoms, 75 k-points, bands at 4 k-points): 86 s on 16 vCPUs (AMD EPYC).", "Its runs, timed or not, include those on the perfect crystal, and any on an element, but not those behind its hull of competing phases."]}}